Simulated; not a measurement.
{"formula": "Sr2ZnGe2O7", "space_group": "P-42_1m", "property": "Seebeck coefficient against doping and temperature", "of": {"carriers": "electrons"}, "method": {"name": "Boltzmann equation at a constant relaxation time, on HSE06's bands with spin–orbit coupling, as our own script fitted them to its levels and r²SCAN's", "program": "The DFT code and BoltzTraP2 26.3.1", "known_error": "In our only tests with gaps over 1 eV in r²SCAN, on three oxides and TiCoSb, whose gaps reach 2.2 eV, it fell short of all 14 measured coefficients, typically by a third. Our checks add no k-points between the lines that a note describes, so a value can occasionally be off by several times what they show, above all where many bands cross near an edge, as in a supercell."}, "notes": ["Each mass is that of one parabolic band with as many electrons and the same conductivity or Seebeck coefficient.", "The values without an axis are for grains of all orientations side by side.", "While one sign of carrier conducts, the coefficient depends on how the relaxation time changes with energy, and not on its length. The second set of values has scattering in proportion to the density of states, which in doped crystals missed measurements by more, nearly always falling short, and sometimes had the wrong sign.", "The highest power factor is sought among the dopings of 10¹⁷ to 10²¹ per cm³ that give the coefficient the carriers' own sign, and leave the Fermi level within 0.5 eV of the gap.", "Doping only moves the Fermi level in the static crystal's bands, which is crude at 10²¹ per cm³. Phonon drag and polarons are left out, and whether the crystal can be so doped or so heated isn't calculated.", "The remaining notes are on the crystal's structure and ground state.", "The gap in r²SCAN is typically 20 to 30% too narrow, by our tests."], "caution": "Some of these results are doubtful; see the notes after them.", "values": {"net_doping_per_cm3": [1e+18, 1e+19, 1e+20, 1e+21], "seebeck_coefficient_microvolt_per_K": {"300 K": [-376, -188, -56, null], "600 K": [-466, -272, -105, null], "900 K": [-520, -324, -145, null]}, "seebeck_coefficient_with_scattering_by_density_of_states_microvolt_per_K": {"300 K": [-332, -149, -34, null], "600 K": [-419, -226, -70, null], "900 K": [-470, -275, -102, null]}, "seebeck_coefficient_by_axis_microvolt_per_K": {"a": {"300 K": [-376, -188, -56, null], "600 K": [-466, -272, -106, null], "900 K": [-520, -324, -145, null]}, "c": {"300 K": [-376, -188, -56, null], "600 K": [-466, -272, -105, null], "900 K": [-520, -323, -144, null]}}, "conductivity_over_relaxation_time_1e18_per_ohm_m_s": {"300 K": [0.069, 0.68, 6.5, null], "600 K": [0.067, 0.67, 6.4, null], "900 K": [0.065, 0.65, 6.2, null]}, "conductivity_over_relaxation_time_by_axis_1e18_per_ohm_m_s": {"a": {"300 K": [0.07, 0.69, 6.5, null], "600 K": [0.068, 0.67, 6.4, null], "900 K": [0.066, 0.65, 6.3, null]}, "c": {"300 K": [0.067, 0.67, 6.3, null], "600 K": [0.065, 0.65, 6.2, null], "900 K": [0.063, 0.63, 6.1, null]}}, "fermi_level_above_the_conduction_band_bottom_eV": {"300 K": [-0.05, 0.02, 0.18, null], "600 K": [-0.15, -0.02, 0.17, null], "900 K": [-0.28, -0.09, 0.15, null]}, "conductivity_mass_in_electron_masses": {"300 K": [0.41, 0.41, 0.44, null], "600 K": [0.42, 0.42, 0.44, null], "900 K": [0.43, 0.44, 0.45, null]}, "seebeck_mass_in_electron_masses": {"300 K": [0.4, 0.4, 0.41, null], "600 K": [0.41, 0.41, 0.41, null], "900 K": [0.41, 0.41, 0.42, null]}, "highest_power_factor_over_relaxation_time_1e10_W_per_m_K2_s": {"300 K": 2.6, "600 K": 7.2, "900 K": 13}, "doping_at_that_power_factor_per_cm3": {"300 K": 2e+19, "600 K": 6e+19, "900 K": 1e+20}, "seebeck_coefficient_at_that_power_factor_microvolt_per_K": {"300 K": -132, "600 K": -133, "900 K": -135}, "gap_of_these_bands_eV": 5.02}, "structure": {"cell": {"a": 8.153, "c": 5.33}, "sites": [["Sr", "4e", 0.1651, 0.6651, 0.4932], ["Zn", "2a", 0, 0, 0], ["Ge", "4e", 0.3569, 0.8569, 0.0474], ["O", "2c", 0, 0.5, 0.8199], ["O", "4e", 0.3616, 0.8616, 0.7245], ["O", "8f", 0.082, 0.1787, 0.7931]], "relaxed_in": "r²SCAN", "starting_structure": "a measured one from the Crystallography Open Database"}, "ground_state": {"method": "r²SCAN", "program": "dft", "energy_above_hull_meV_per_atom": 0, "magnetic_order": "none"}, "notes_on_the_results": {"notes": ["The bands are r²SCAN's, corrected by a fit to HSE06's own levels at 36 k-points. Near the edges the fit misses a point that is left out of it by about 5 meV, on average.", "The bands have a gap of 5.02 eV, against a gap of 3.78 eV in r²SCAN with spin–orbit coupling.", "Within 0.3 eV of their bottom, the conduction bands have minima at Γ (one valley).", "The sums count the calculated bands' states within 1.2 eV of the band edges, with BoltzTraP2's limit on the Fermi function's argument (fd._FD_XMAX) set to 60. For the second set, our script finds the mean squared velocity at each energy in bins of 0.005 meV, on up to eight randomly shifted k-meshes.", "BoltzTraP2 interpolated the bands from 258 k-points that symmetry leaves distinct, and misses further points near the edges by about 2 meV. The crystal's lattice planes lie up to 8.2 Å apart, so each k-point near a band edge was put on a line of 20 across the zone, at right angles to those planes. As a check, the sums were repeated with lines of half as many, with other random shifts. That changes the given tables of Seebeck coefficients and conductivities by 2% or less, with a coefficient's size taken as at least 86 μV/K and at most 500.", "A null Seebeck coefficient at one doping is where the Fermi level would lie over 0.5 eV beyond the gap, which wasn't calculated."]}, "run_times": {"this_property": ["r²SCAN+SOC single point with band energies, 4 runs (24 atoms, 24 k-points): from 20 s (bands at 6 k-points) to 73 s (bands at 54 k-points) on 16 vCPUs, summing to 2.5 min.", "Gaussian-process model of a hybrid's correction to the bands, 3 runs: 1 to 3 s each on 4 vCPUs (AMD EPYC), summing to 5 s.", "HSE06+SOC single point with band energies, 4 runs (24 atoms, 12 k-points, light settings): from 97 s (bands at 6 k-points) to 2.4 min (bands at 9 k-points) on 32 vCPUs (AMD EPYC), summing to 8.2 min.", "r²SCAN+SOC single point with band energies, 3 runs (24 atoms, 24 k-points, bands at 71 k-points): 83 s to 2.1 min each on 16 vCPUs (Intel Xeon), summing to 5.3 min.", "BoltzTraP2, band interpolation and Boltzmann transport, 2 runs (24 atoms, 40 bands): 37 s (258 irreducible k-points) and 38 s (139 irreducible k-points) on 4 vCPUs (AMD EPYC).", "BoltzTraP2, band interpolation and search for valleys (24 atoms, 40 bands, 51 irreducible k-points): 3 s on 4 vCPUs (AMD EPYC).", "Together these used 6.6 vCPU-hours."]}}